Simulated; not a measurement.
{"formula": "Ca2PdPtGe4", "space_group": "Amm2", "property": "plasma frequency and Fermi velocity", "method": {"name": "r²SCAN", "program": "The DFT code and BoltzTraP2 26.3.1", "known_error": "In our tests on 28 metals, its plasma frequencies missed the measured ones by 13% in the median and were mostly too high, most of all in the magnets Fe and FeSn, at 1.7 and 2.6 times the measured."}, "notes": ["BoltzTraP2 interpolated the bands from 561 irreducible k-points. The sums over the Fermi surface are at 300 K, without spin–orbit coupling. The plasma frequency is Drude's, unscreened. All electrons are taken to have one mean free path λ, which isn't calculated. Correlations that make electrons heavier are left out."], "structure": {"cell": {"a": 6.738, "b": 4.275, "c": 10.714}, "sites": [["Ca", "2a", 0, 0, 0], ["Ca", "2b", 0.5, 0, 0.1586], ["Pd", "2a", 0, 0, 0.2762], ["Pt", "2b", 0.5, 0, 0.8826], ["Ge", "4c", 0.1985, 0, 0.7169], ["Ge", "4c", 0.3001, 0, 0.4384]], "relaxed_in": "r²SCAN", "starting_structure": "a calculated one from the Open Quantum Materials Database"}, "values": {"plasma_frequency_eV": 4.51, "rms_fermi_velocity_1e5_m_per_s": 7.35, "resistivity_times_mean_free_path_1e-16_ohm_m2": 18.5, "lowest_plasma_frequency_eV": 4.19, "highest_plasma_frequency_eV": 4.75, "resistivity_times_mean_free_path_along_best_axis_1e-16_ohm_m2": 18.0, "resistivity_times_mean_free_path_along_worst_axis_1e-16_ohm_m2": 19.4}, "ground_state": {"method": "r²SCAN", "program": "dft", "energy_above_hull_meV_per_atom": 65, "magnetic_order": "none"}, "notes_on_the_results": {"notes": ["The plasma frequency is 4.75 eV along c, 4.59 along b and 4.19 along a, with a root mean square of 4.51. On their own k-mesh, these sums have 0.28 states per eV and atom at the Fermi level.", "The resistivity times λ is 18.0 × 10⁻¹⁶ Ω m² along b, 18.1 along c and 19.4 along a, with a harmonic mean of 18.5."]}, "run_times": {"this_property": ["r²SCAN single point with band energies (8 atoms, 300 k-points, bands at 102 k-points): 37 s on 4 vCPUs (AMD EPYC).", "r²SCAN single point with band energies, 4 runs (8 atoms, 300 k-points): from 18 s (bands at 235 k-points) to 24 s (bands at 320 k-points) on 16 vCPUs, summing to 83 s.", "BoltzTraP2, band interpolation and Boltzmann transport, 3 runs (8 atoms): from 10 s (4 bands, 102 irreducible k-points) to 12 s (5 bands, 235 irreducible k-points) on 4 vCPUs (AMD EPYC), summing to 33 s.", "Together these used 27 vCPU-minutes."]}}